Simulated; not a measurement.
{"formula": "BaLaAg2", "space_group": "P2_1/m", "property": "orbital make-up of the electronic states", "method": {"name": "r²SCAN, with Löwdin's projections of the states", "program": "our DFT code", "known_error": "In our tests on 61 crystals, our DFT code and VASP agreed within 0.05 eV on a centre and 1 point on a share nine times in ten, but another choice of orbitals often changes a share by 10 to 60% of itself, and typically moves a centre by 0.1 eV, or by 0.3 for an early metal's d and 0.7 for a metal's p."}, "notes": ["Our DFT code projects the states on free atoms' orbitals, made orthogonal by Löwdin's method, and our own script averages over energy, so counts and shares are approximate.", "A shell's centre is the mean energy of the middle 80% of its filled states, over all its element's atoms, and its marks are the means around their 10% and 90% points. Its count includes its share of the bonds, so a formally empty shell has one too.", "Energies are from the Fermi level, and states are counted down to −12 eV, or −17 for Ba 5p and La 5d. A shell may have gaps between its marks, so its centre is a mean and needn't be a level. Weight in a distant band can pull a mark far out, and the centre too.", "Densities of states are of both spins, and are converged to about 5%, except beside narrow peaks and in dips. Those at the Fermi level are averaged over about 0.1 eV, so beside a steep edge they take in its tail.", "The rest of the states lies in shells that aren't named, such as most elements' outer s, or in no orbital, as between the atoms. Most metals' empty p shells aren't projected on, so their neighbours' counts and shares take in part of that weight.", "The empty d shell of Ba is projected on for the shares, and not for the counts.", "The d shells of Ba and La are wide enough to take in part of the neighbours' states, so their weight in the filled states and at the Fermi level can be too high.", "The f shell of La is empty in the free atom, so its count is mixed in from other states, and its weight in the filled states and at the Fermi level depends much on the projection.", "These states are calculated without spin–orbit coupling, which would split Ba 5p."], "caution": "The crystal's structure or ground state is in some doubt; see the notes after the results.", "values": {"filled_shells": {"Ba 5p": {"electrons_per_atom": 6.0, "centre_eV": -14.17, "lower_mark_eV": -14.3, "upper_mark_eV": -14.0}, "La 5d": {"electrons_per_atom": 2.4, "centre_eV": -1.44, "lower_mark_eV": -4.8, "upper_mark_eV": -0.1}, "La 4f": {"electrons_per_atom": 0.1, "centre_eV": -1.74, "lower_mark_eV": -5.2, "upper_mark_eV": -0.1}, "Ag 4d": {"electrons_per_atom": 9.8, "centre_eV": -5.08, "lower_mark_eV": -5.5, "upper_mark_eV": -4.6}}, "states_at_the_fermi_level_per_eV_per_atom": 0.92, "mean_states_per_eV_per_atom_in_ranges_from_the_fermi_level": {"−1.5 to 0 eV": 0.51, "−0.3 to 0 eV": 0.86, "0 to 0.3 eV": 0.95, "0 to 1.5 eV": 1.55}, "shares_at_the_fermi_level_percent": {"La 5d": 43, "Ba 5d": 28, "La 4f": 4, "Ag 4d": 2, "the rest": 23}, "states_at_the_fermi_level_per_eV_per_atom_of_its_element": {"Ba 5d": 1.02, "La 5d": 1.58, "La 4f": 0.14, "Ag 4d": 0.037}}, "structure": {"cell": {"a": 6.269, "b": 5.026, "c": 8.093, "beta": 95.95}, "sites": [["Ba", "2e", 0.1357, 0.25, 0.1885], ["La", "2e", 0.3643, 0.25, 0.6748], ["Ag", "2e", 0.6091, 0.25, 0.0471], ["Ag", "2e", 0.8552, 0.25, 0.5226]], "relaxed_in": "r²SCAN", "starting_structure": "a calculated one from the Open Quantum Materials Database"}, "ground_state": {"method": "r²SCAN", "program": "our DFT code", "energy_above_hull_meV_per_atom": 48, "magnetic_order": "none"}, "notes_on_the_results": {"notes": ["Within 1.5 eV of the Fermi level the density of states, per eV and atom and averaged over about 0.1 eV, is highest (6.23) at the upper end of that range. Within 1.5 eV of the Fermi level it is lowest (0.028) at −1.30 eV.", "The remaining notes are on the crystal's structure and ground state.", "Another structure of this formula, one from Alexandria in space group P4/mmm, lies 25 meV per atom below the crystal."]}, "run_times": {"this_property": ["Our DFT code, r²SCAN single point with density of states, 2 runs (8 atoms, 210 k-points, 1,144-point k-mesh for the density of states): 58 to 72 s each on 16 vCPUs (Intel Xeon).", "Of these, the runs added for the analysis of the shells (methods run: r²SCAN) used 19 vCPU-minutes.", "Of these, the runs added for the analysis of the Fermi level (methods run: r²SCAN) used 15 vCPU-minutes.", "A calculation may also rest on runs that weren't added for it."]}}